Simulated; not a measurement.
{"formula": "NaLuS2", "space_group": "R-3m", "property": "relaxed structure and ground state", "method": {"name": "revPBE+D3", "program": "dft", "in_general": "The crystal is relaxed with density functional theory in a plane-wave PAW code, using revPBE+D3, with spin. That is revPBE, a GGA functional, with the D3(BJ) correction for dispersion forces. DFT starts from a learned potential's guess (PET-MAD or PET-OMat) where that lies near the starting structure, and from the starting structure too where the guess goes far. A few collinear magnetic orders are tried wherever a moment survives, and the relaxation keeps the starting symmetry unless such an order lowers it. All this is at 0 K, for perfectly ordered crystals, without zero-point energy, spin–orbit coupling or a Hubbard U."}, "structure": {"cell": {"a": 3.841, "c": 19.468}, "sites": [["Na", "3a", 0, 0, 0], ["Lu", "3b", 0, 0, 0.5], ["S", "6c", 0, 0, 0.2432]], "relaxed_in": "revPBE+D3", "starting_structure": "a measured one from the Crystallography Open Database", "before_relaxation": {"space_group": "R-3m", "cell": {"a": 3.891, "c": 19.85}, "sites": [["Na", "3a", 0, 0, 0], ["Lu", "3b", 0, 0, 0.5], ["S", "6c", 0, 0, 0.2415]]}}, "values": {"volume_Å3_per_atom": 20.72, "density_g_per_cm3": 5.25, "formation_energy_eV_per_atom": -1.961, "band_gap_eV": 2.22, "least_direct_gap_eV": 3.2, "magnetic_order": "none"}, "measured": ["Measured at 300 K: a = 3.891 Å and c = 19.850 Å (Fábry et al., Acta Crystallographica C, 2014; COD 2019541). The relaxed volume is 4.4% smaller. In the measured cell, the relaxed fractional coordinates put every atom within 0.04 Å of its measured place."], "notes_on_the_results": {"notes": ["Relaxed NaLuS₂: space group R-3m, 4 atoms in the primitive cell, 20.72 Å³ per atom, 5.25 g/cm³", "Neighbours: Na has 6 S at 2.83 Å [NaS₆ octahedron, angles 86 to 94°]. Lu has 6 S at 2.67 Å [LuS₆ octahedron]. S has 3 Lu at 2.67 Å and 3 Na at 2.83 Å. The shortest Na–Na distance is 3.84 Å, Lu–Lu 3.84 Å and Na–Lu 3.93 Å.", "Formation energy: −1.961 eV per atom, from bcc Na (space group Im-3m), hcp Lu (space group P6_3/mmc) and orthorhombic S₈ (space group Fddd).", "Magnetism: no moments survive from a start with parallel spins.", "Band gap (revPBE+D3): 2.22 eV, indirect, from Γ to the zone-boundary point k = (0, 0.5, 1). The least direct gap is 3.20 eV, at the zone-boundary point k = (0, 0.5, 1). Here k is in the reciprocal axes of the conventional cell."]}, "run_times": {"this_calculation": ["revPBE+D3 single point, 2 runs (4 atoms): 3 s (108 k-points, spin-polarised) and 3 s (500 k-points) on 4 vCPUs (AMD EPYC).", "revPBE+D3 relaxation (4 atoms, 108 k-points, 6 steps): 4 s on 4 vCPUs (AMD EPYC).", "revPBE+D3 single point with band energies, 2 runs (4 atoms, 108 k-points): 3 s (bands at 88 k-points) and 3 s (bands at 8 k-points) on 4 vCPUs (AMD EPYC).", "s-dftd3, D3 dispersion energies at several volumes (4 atoms): 1 s on 4 vCPUs (AMD EPYC).", "Together these used 68 vCPU-seconds."]}}